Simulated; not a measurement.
{"formula": "YZnGa2Al", "space_group": "I-4m2", "property": "electric field gradients and quadrupole couplings", "method": {"name": "r²SCAN", "program": "dft", "known_error": "In our tests on 74 crystals, 83 quadrupole couplings of various elements lay typically 10% from the measured ones, and within 25% four times in five, though small ones can be far off."}, "notes": ["The gradients are for atoms at rest. Vzz is the tensor's principal value of largest size. A coupling is the size of eQVzz/h, for the isotope's tabulated quadrupole moment Q (Stone, IAEA, INDC(NDS)-0833, 2021)."], "caution": "Some of these results are doubtful; see the notes after them.", "values": {"sites": {"Y": {"Vzz_1e21_V_per_m2": 3.12, "asymmetry": 0.0}, "Zn": {"Vzz_1e21_V_per_m2": -2.06, "asymmetry": 0.0, "isotope": "67Zn", "quadrupole_coupling_size_MHz": 6.07, "highest_NQR_line_MHz": 1.82}, "Ga": {"Vzz_1e21_V_per_m2": -1.29, "asymmetry": 0.68, "isotope": "69Ga", "quadrupole_coupling_size_MHz": 5.33, "highest_NQR_line_MHz": 2.87}, "Al": {"Vzz_1e21_V_per_m2": -1.37, "asymmetry": 0.0, "Vzz_axis": "along c", "isotope": "27Al", "quadrupole_coupling_size_MHz": 4.86, "highest_NQR_line_MHz": 1.46}}}, "structure": {"cell": {"a": 4.107, "c": 10.885}, "sites": [["Y", "2a", 0, 0, 0], ["Zn", "2c", 0, 0.5, 0.25], ["Ga", "4e", 0, 0, 0.3891], ["Al", "2d", 0, 0.5, 0.75]], "relaxed_in": "r²SCAN", "starting_structure": "a calculated one from the Alexandria database"}, "ground_state": {"method": "r²SCAN", "program": "dft", "energy_above_hull_meV_per_atom": 16, "magnetic_order": "none"}, "notes_on_the_results": {"notes": ["By Löwdin's projections, Al's p orbital along the axis of Vzz holds 0.79 electrons, and the two across it 0.77 each on average. These counts move charge from anions to cations, so they compare only between sites with like neighbours, and to about 0.03 electron. In our tests an imbalance of under 0.2 electron followed the gradient poorly.", "At Y, Zn and Ga, a coarser mesh of k-points may change the gradient by up to a quarter, or by 0.04 × 10²¹ V/m² where it is small."]}, "run_times": {"this_property": ["r²SCAN single point with electric field gradients, 2 runs (5 atoms): 22 s (2,048 k-points) and 38 s (4,608 k-points) on 4 vCPUs (AMD EPYC).", "r²SCAN single point (5 atoms, 972 k-points): 14 s on 4 vCPUs (AMD EPYC).", "Together these used 4.9 vCPU-minutes."]}}